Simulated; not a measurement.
{"formula": "Sr2GeN2", "space_group": "Cmce", "property": "surface energy and work function", "of": {"face": "(1 0 0)", "termination": "Sr2GeN2, with Sr2GeN2 at 2.71 Å beneath it as cut"}, "method": {"name": "r²SCAN on a slab", "program": "dft", "known_error": "In our r²SCAN tests, work functions were 0.2 eV too low on average and up to 0.7 (37 faces of 16 crystals), and five elements' mean surface energies within 21% of measurement; compounds' are untested."}, "notes": ["The surface stress is rough: in our test on one face of a metal, it went from 0.8 to 1.9 N/m with the mesh and the thickness.", "The cut breaks 11.5 Sr–N (2.72 to 2.74 Å) bonds per nm², for the two new faces together.", "The slab is bare and stoichiometric. A learned potential (PET-OMat) chose its cut and starting positions, from which r²SCAN relaxed it. A reconstruction may have been missed, and no other thickness was tried.", "The remaining notes are on the crystal's structure and ground state.", "A real form can lie above another if it is made at high pressure or temperature. DFT can also misrank two forms, as r²SCAN puts rutile above anatase, and hcp Co above bcc."], "caution": "Some of these results are doubtful; see the notes after them.", "structure": {"cell": {"a": 5.425, "b": 11.365, "c": 12.2}, "sites": [["Sr", "8f", 0, 0.0481, 0.1422], ["Sr", "8f", 0, 0.144, 0.5588], ["Ge", "8f", 0, 0.2398, 0.3203], ["N", "8f", 0, 0.0794, 0.3586], ["N", "8f", 0, 0.1604, 0.9401]], "relaxed_in": "r²SCAN", "starting_structure": "a calculated one from the Materials Project", "slab": {"atoms": 80, "thickness_A": 10.8, "surface_cell": {"a": 11.36, "b": 12.2, "gamma": 90.0}}}, "values": {"surface_energy_J_per_m2": 0.49, "work_function_eV": null, "tensile_surface_stress_averaged_over_directions_N_per_m": 1.1, "outer_atoms_move_out_from_slab_middle_A": {"Sr": -0.03, "N": -0.1, "Ge": 0.13}}, "ground_state": {"method": "r²SCAN", "program": "dft", "energy_above_hull_meV_per_atom": 7, "magnetic_order": "none"}, "notes_on_the_results": {"notes": ["The crystal has next to no gap, but the slab has one of 0.54 eV, and its Fermi level is taken at the middle of that. So its levels are unreliable, and aren't given as values.", "The remaining notes are on the crystal's structure and ground state.", "The crystal lies 7 meV per atom above another structure of this formula, a measured one (COD 1005028) in space group P4_2/mbc.", "The ground state's bands, in r²SCAN, touch or overlap only slightly, and that functional can close a real gap."]}, "run_times": {"this_property": ["The learned potential PET-OMat, first guess at the structure, which DFT may not use (20 atoms): 9 s on 4 vCPUs (AMD EPYC).", "The learned potential PET-OMat, screening and relaxations of candidate slabs, 4 runs: from 36 s (at most 112 atoms, 1 face) to 5.6 min (at most 112 atoms, 13 faces) on 16 vCPUs (AMD EPYC), summing to 9.9 min.", "r²SCAN relaxation in a fixed cell, 2 runs (cell with vacuum, 5 steps): 66 s (20 atoms, 49 k-points) and 3.0 min (80 atoms, 12 k-points) on 16 vCPUs (Intel Xeon).", "r²SCAN relaxation in a fixed cell (40 atoms, 21 k-points, cell with vacuum, 5 steps): 4.1 min on 4 vCPUs (Intel Xeon).", "r²SCAN single point, 2 runs (cell with vacuum): 1.7 min (20 atoms, 100 k-points) and 4.3 min (80 atoms, 25 k-points) on 4 vCPUs (Intel Xeon).", "r²SCAN single point, 3 runs: from 16 s to 3.7 min (both of those: 20 atoms, 600 k-points) on 16 vCPUs, summing to 4.5 min.", "r²SCAN single point (20 atoms, 600 k-points): 4 s on one H100 GPU.", "r²SCAN single point with band energies, 2 runs (cell with vacuum): 42 s (20 atoms, 100 k-points, bands at 26 k-points) and 2.4 min (80 atoms, 25 k-points, bands at 12 k-points) on 16 vCPUs (Intel Xeon).", "Together these used 6.5 vCPU-hours and 4 s of an H100.", "These runs were for 3 cuts of its faces together."]}}